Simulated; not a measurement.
{"material": "amorphous Sb₃₅Se₃₅Te₃₀", "nominal_atomic_percent": {"Sb": 35.0, "Se": 35.0, "Te": 30.0}, "how_its_cells_were_made": "A learned potential (a NEP) cooled 6 melts of about 99 atoms (starting temperature 1200 K) at 0.7 to 2.1 K/ps, under 0.3 GPa, and another, PET-MAD, annealed them. VASP, in r²SCAN+rVV10 without spin, then relaxed each glass's atoms and volume at 0 K. The melts were cooled under a load, which was chosen to bring six trial glasses near their measured densities. So fast a quench leaves more disorder than a real glass has, and the composition may really crystallise or unmix.", "remarks": ["Some of these results are doubtful; see the notes after them."], "cell": "Number 4 of 5. One cell's values scatter about the glass's.", "atoms_in_the_cell": {"Sb": 34, "Se": 34, "Te": 29}, "structure": {"method": "A learned potential's quench, last relaxed in r²SCAN+rVV10 by our DFT code.", "cubic_cell_side_angstrom": 14.743, "positions_angstrom": {"Sb": [[8.74, 0.46, 9.66], [10.49, 4.25, 11.89], [11.12, 11.97, 8.66], [1.08, 8.78, 5.03], [11.79, 8.49, 10.77], [12.52, 8.22, 0.85], [14.6, 5.28, 5.69], [7.52, 8.81, 3.91], [1.58, 0.28, 14.2], [12.05, 4.07, 3.03], [0.03, 2.22, 11.1], [6.12, 8.06, 11.44], [0.35, 12.18, 3.23], [6.21, 5.5, 8.32], [4.0, 12.57, 12.09], [3.15, 8.84, 8.66], [8.52, 4.28, 5.52], [2.86, 5.19, 10.3], [0.87, 5.02, 2.0], [11.06, 12.17, 3.48], [5.85, 10.35, 0.02], [5.38, 4.3, 2.7], [9.69, 8.68, 7.1], [0.03, 5.83, 13.16], [14.43, 10.06, 12.96], [12.75, 1.92, 6.53], [5.71, 0.46, 0.35], [2.88, 12.63, 6.11], [4.17, 3.83, 13.78], [1.51, 1.29, 5.35], [6.29, 12.46, 8.2], [9.42, 1.27, 14.05], [4.46, 1.39, 7.71], [12.78, 0.14, 1.44]], "Se": [[5.42, 14.1, 6.31], [5.73, 8.55, 8.82], [14.53, 13.26, 0.37], [3.5, 8.92, 6.07], [10.87, 13.2, 1.07], [3.68, 5.15, 7.82], [3.56, 8.07, 12.06], [1.87, 14.59, 7.53], [9.91, 13.38, 11.32], [5.29, 5.14, 11.23], [13.96, 4.68, 10.92], [14.68, 7.87, 11.5], [11.53, 10.42, 6.49], [4.1, 13.1, 0.04], [12.41, 5.87, 14.18], [14.56, 2.9, 3.1], [9.2, 6.54, 11.88], [2.44, 13.99, 3.79], [14.61, 2.27, 13.69], [0.01, 7.44, 7.12], [13.18, 14.08, 3.92], [2.6, 2.64, 10.69], [11.91, 9.95, 13.53], [8.36, 2.71, 12.09], [12.81, 10.38, 2.97], [7.72, 14.11, 13.81], [0.3, 8.56, 0.46], [13.56, 6.46, 3.08], [4.6, 1.42, 12.94], [6.59, 6.0, 5.67], [12.01, 4.56, 5.65], [11.26, 0.15, 12.51], [3.87, 2.38, 5.35], [7.71, 10.21, 6.03]], "Te": [[13.18, 14.23, 8.41], [6.83, 12.78, 2.89], [10.24, 7.93, 3.77], [6.81, 10.86, 12.19], [1.4, 13.78, 11.69], [9.25, 9.75, 9.74], [0.36, 3.21, 7.67], [3.18, 10.08, 13.57], [2.52, 5.94, 4.14], [8.92, 13.62, 7.3], [5.96, 14.37, 10.22], [2.84, 10.22, 2.56], [8.59, 10.79, 2.01], [9.16, 7.72, 14.15], [3.24, 11.63, 9.12], [6.74, 3.87, 0.26], [7.88, 2.21, 3.69], [6.44, 7.46, 14.66], [7.07, 2.73, 7.81], [3.2, 2.82, 1.63], [13.51, 10.53, 9.86], [9.93, 4.83, 9.13], [0.17, 11.4, 6.07], [4.37, 6.97, 2.27], [9.2, 5.5, 2.94], [11.97, 6.64, 8.46], [10.55, 1.4, 4.02], [11.59, 1.73, 9.07], [5.04, 11.03, 4.11]]}}, "density": {"method": "The volume that VASP's r²SCAN+rVV10 gave after the learned potential's quench.", "known_error": "It was about 4% under the measured density in 32 chalcogenide glasses and films.", "g_per_cm3": 5.45}, "thermal_conductivity": {"method": "Calculated by the harmonic theory of Allen and Feldman, in r²SCAN+rVV10 without spin, by our plane-wave PAW DFT code. That relaxed the cell's atoms again at its volume, to 0.003 eV/Å, and found its force constants by perturbation theory, at 300 eV and Γ. They were interpolated to 4×4×4 wavevectors, with the long-ranged forces of the Born charges. A mode's diffusivity sums its couplings to the others by the heat flux, and we gave that sum's delta function a Gaussian's standard deviation of 0.31 meV, which is four spacings of the lower half of the modes. The modes have Bose–Einstein statistics, and the structure is frozen at every temperature. Anharmonicity, the long free paths of sound waves, any electrons' heat and a film's interfaces are left out.", "known_error": "It usually reads low, and it failed its check on changes. For about 35 chalcogenide glasses and films at room temperature, it gave a median of about 0.75 of the measured value, and 0.6 to 1.15 for eight in ten. Most bulk selenides read about 0.7, as did Ge₂Sb₂Te₅, the best-measured film, while one laboratory's films and two Te-rich glasses mostly read high. It followed the changes among bulk Ge–Ga–Se glasses, but among like tellurides it did worse than assuming none. Other temperatures are unchecked, and many such glasses soften or crystallise below 600 K.", "cautions": ["Some of these results are doubtful; see the notes after them."], "at_300_k_w_per_m_k": 0.166, "along_x_y_and_z_at_300_k_w_per_m_k": [0.165, 0.168, 0.164], "by_temperature_w_per_m_k": {"100 K": 0.152, "150 K": 0.16, "200 K": 0.163, "250 K": 0.165, "300 K": 0.166, "400 K": 0.167, "500 K": 0.167, "600 K": 0.167}, "notes_on_the_results": {"cautions": ["In this cell, some interpolated modes away from Γ are imaginary, and are left out."]}}, "notes_on_the_results": {"remarks": ["1 of the 6 melts showed Bragg peaks at first, and ended amorphous only when cooled again, faster.", "1 of the 6 melts ended with crystallites or stacked layers, and is left out."]}, "run_times": ["r²SCAN+rVV10 relaxation, perturbation theory with a field and Allen–Feldman sums in our DFT code (97 atoms): 1,167 s on 16 vCPUs (AMD EPYC)."]}